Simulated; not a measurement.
{"formula": "CaNiPd3O8", "space_group": "R-3m", "property": "band gap", "method": {"name": "HSE06, without phonons or spin–orbit coupling", "program": "dft", "known_error": "In our tests on 44 magnetic insulators of 3d metals, HSE06 missed the measured gap, mostly an edge of absorption, by 0.7 eV on average, and was usually too wide."}, "notes": ["Whether the gap is direct is judged in the zone of the magnetic cell, which is twice as large as the crystal's primitive cell and folds its bands.", "Excitations within a partly filled d shell can absorb light far below this gap.", "The remaining notes are on the crystal's structure and ground state.", "r²SCAN+U can choose the wrong magnetic order, or give one to a crystal that really has none."], "structure": {"cell": {"a": 6.049, "c": 16.507}, "sites": [["Ca", "3a", 0, 0, 0], ["Ni", "3b", 0, 0, 0.5], ["Pd", "9d", 0.5, 0, 0.5], ["O", "6c", 0, 0, 0.227], ["O", "18h", 0.1605, 0.8395, 0.1032]], "relaxed_in": "r²SCAN+U (U = 2.4 eV on Ni)", "starting_structure": "a calculated one, made by putting other elements into a structure from the Materials Project or the Crystallography Open Database and relaxing it with the learned potential PET-OMat"}, "values": {"band_gap_eV": 2.92, "gap_type": "direct", "least_direct_gap_eV": 2.92, "sizes_of_the_largest_moments_within_atomic_spheres_μB": {"Ni": 1.73}}, "ground_state": {"method": "r²SCAN+U", "program": "dft", "energy_above_hull_meV_per_atom": 1, "band_gap_eV": 1.69, "magnetic_order": "antiferromagnetic"}, "run_times": {"this_property": ["HSE06 single point with band energies (26 atoms, 24 k-points, bands at 7 k-points, spin-polarised): 99 s on 16 vCPUs (AMD EPYC)."]}}